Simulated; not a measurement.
{"formula": "Ce2Cr2Si2C", "space_group": "C2/m", "property": "electric field gradients and quadrupole couplings", "method": {"name": "r²SCAN", "program": "dft", "known_error": "In our tests on 74 crystals, none a known magnet or with a U, 83 quadrupole couplings lay typically 10% from the measured ones, but small ones can be far off, and in four salts with nearly degenerate d orbitals Fe's Mössbauer splittings were mostly 1.6 to 3 times too large."}, "notes": ["The gradients are for atoms at rest. Vzz is the tensor's principal value of largest size. A coupling is the size of eQVzz/h, for the isotope's tabulated quadrupole moment Q (Stone, IAEA, INDC(NDS)-0833, 2021).", "Spin–orbit coupling is left out, which can move the gradients at and beside Ce. In our tests it moved some heavy elements' by next to nothing, and Bi's in Bi₂Se₃ by over half.", "The gradients are those of the magnetic state, whose order, uneven filling of the orbitals or slight distortion can give a site a gradient or an asymmetry that the structure's symmetry forbids. Where it makes a site's atoms differ, the largest is given. An NQR line leaves out the hyperfine field of that order, which would split it.", "The remaining notes are on the crystal's structure and ground state.", "r²SCAN leaves the 4f electron of trivalent Ce at the Fermi level, which can make an insulator a metal. A partly filled 4f shell has several states in r²SCAN, and a calculation can end in one that is up to 0.1 eV per atom above the lowest.", "r²SCAN can give a metal moments that are too large, or that the real one lacks, and can choose the wrong order."], "caution": "Some of these results are doubtful; see the notes after them.", "values": {"sites": {"Ce": {"Vzz_1e21_V_per_m2": null}, "Cr": {"Vzz_1e21_V_per_m2": -2.78, "asymmetry": 0.07, "Vzz_axis": "towards a neighbouring C", "isotope": "53Cr", "quadrupole_coupling_size_MHz": 10.1, "highest_NQR_line_MHz": 5.04}, "Si": {"Vzz_1e21_V_per_m2": 3.54, "asymmetry": 0.1}, "C": {"Vzz_1e21_V_per_m2": -3.08, "asymmetry": 0.38}}}, "structure": {"cell": {"a": 11.053, "b": 4.058, "c": 7.181, "beta": 128.59}, "sites": [["Ce", "4i", 0.4304, 0, 0.7029], ["Cr", "4i", 0.2018, 0, 0.083], ["Si", "4i", 0.1411, 0, 0.6845], ["C", "2a", 0, 0, 0]], "relaxed_in": "r²SCAN", "starting_structure": "a calculated one, made by putting other elements into a structure from the Materials Project or the Crystallography Open Database and relaxing it with the learned potential PET-OMat"}, "ground_state": {"method": "r²SCAN", "program": "dft", "energy_above_hull_meV_per_atom": 0, "magnetic_order": "antiferromagnetic"}, "notes_on_the_results": {"notes": ["In 10²¹ V/m², Vzz comes out as +4.31 (asymmetry 0.69) at Ce. That isn't given as a value, since the f shell may be partly filled, and this calculation can't be relied on for which of its orbitals are filled.", "By Löwdin's projections, Cr's d orbitals hold 4.98 electrons, and dxy + dx²−y² − (dxz + dyz)/2 − dz² is +0.12, with z along the axis of Vzz. These counts move charge from anions to cations, so they compare only between sites with like neighbours, and to about 0.03 electron. A positive imbalance makes Vzz more positive, but uneven p orbitals, which aren't counted, often outweigh it.", "At Si and C, a coarser mesh of k-points may change the gradient by up to a quarter, or by 0.04 × 10²¹ V/m² where it is small."]}, "run_times": {"this_property": ["r²SCAN single point with electric field gradients, 2 runs (14 atoms, spin-polarised): 3.9 min (384 k-points) and 11 min (864 k-points) on 16 vCPUs (Intel Xeon).", "r²SCAN single point (14 atoms, 384 k-points, spin-polarised): 4.3 min on 16 vCPUs (Intel Xeon).", "Together these used 5.2 vCPU-hours."]}}